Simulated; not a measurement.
{"formula": "LaRhGa4", "space_group": "Pmma", "property": "plasma frequency and Fermi velocity", "method": {"name": "r²SCAN", "program": "The DFT code and BoltzTraP2 26.3.1", "known_error": "In our tests on 28 metals, its plasma frequencies missed the measured ones by 13% in the median and were mostly too high, most of all in the magnets Fe and FeSn, at 1.7 and 2.6 times the measured."}, "notes": ["BoltzTraP2 interpolated the bands from 415 irreducible k-points. The sums over the Fermi surface are at 300 K, without spin–orbit coupling. The plasma frequency is Drude's, unscreened. All electrons are taken to have one mean free path λ, which isn't calculated. Correlations that make electrons heavier are left out."], "values": {"plasma_frequency_eV": 2.55, "rms_fermi_velocity_1e5_m_per_s": 4.26, "resistivity_times_mean_free_path_1e-16_ohm_m2": 36.7, "lowest_plasma_frequency_eV": 2.25, "highest_plasma_frequency_eV": 2.79, "resistivity_times_mean_free_path_along_best_axis_1e-16_ohm_m2": 28.4, "resistivity_times_mean_free_path_along_worst_axis_1e-16_ohm_m2": 50.7}, "structure": {"cell": {"a": 7.673, "b": 4.174, "c": 7.085}, "sites": [["La", "2e", 0.25, 0, 0.3736], ["Rh", "2e", 0.25, 0, 0.8052], ["Ga", "2a", 0, 0, 0], ["Ga", "2f", 0.25, 0.5, 0.0457], ["Ga", "4j", 0.065, 0.5, 0.6932]], "relaxed_in": "r²SCAN", "starting_structure": "a calculated one from the Alexandria database"}, "ground_state": {"method": "r²SCAN", "program": "dft", "energy_above_hull_meV_per_atom": 60, "magnetic_order": "none"}, "notes_on_the_results": {"notes": ["The plasma frequency is 2.79 eV along c, 2.59 along b and 2.25 along a, with a root mean square of 2.55. On their own k-mesh, these sums have 0.26 states per eV and atom at the Fermi level.", "The resistivity times λ is 28.4 × 10⁻¹⁶ Ω m² along c, 37.4 along b and 50.7 along a, with a harmonic mean of 36.7.", "The remaining notes are on the crystal's structure and ground state.", "Another structure of this formula, one from Alexandria in space group Cmcm, lies 16 meV per atom below the crystal."]}, "run_times": {"this_property": ["r²SCAN single point with band energies, 5 runs (12 atoms, 224 k-points): from 11 s (bands at 69 k-points) to 32 s (bands at 320 k-points) on 16 vCPUs, summing to 2.0 min.", "BoltzTraP2, band interpolation and Boltzmann transport, 3 runs (12 atoms, 8 bands): from 5 s (69 irreducible k-points) to 6 s (415 irreducible k-points) on 4 vCPUs (AMD EPYC), summing to 16 s.", "Together these used 33 vCPU-minutes."]}}